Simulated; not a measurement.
{"step": "NH3* → NH2* + H*", "covered_by": "PhEt*, 2 in the cell, or 1.3 a nm²", "abbreviations": {"PhEt": "ethylbenzene, C8H10"}, "face": "Ru(0001)", "about": "Part of a network of reactions for the thermal atomic layer deposition of Ru on itself. The slab was cut from the crystal at rev-vdW-DF2's lattice (a = 2.711, c = 4.276 Å), and is 6.4 Å thick, with its lowest 50% of atoms held. In rev-vdW-DF2's tests of this slab with Cl, CO and an adatom, a finer k-mesh than the energies' moved an energy of adsorption by up to 0.01 eV (0.5%), a wider cell (where the site was the same) by 0.01 eV (0.6%), and more held layers by 0.07 eV (3.3%), where the percentages are of those energies' mean size.", "method": "Plane-wave PAW DFT in our DFT code. rev-vdW-DF2 made the structures and vibrations, from starts that learned potentials proposed, and r²SCAN+rVV10, optB88-vdW and RPBE are single points on those structures. optB88-vdW is close kin to rev-vdW-DF2, so their agreement shows little. RPBE has no dispersion, so it binds large fragments too weakly, to the slab and to each other. A star marks what is adsorbed. Energies are electronic, with no zero-point energy unless they say so. PET-MAD ran with D3 dispersion. The slab is Ru100, with its lowest 50 atoms held, in a cell of 1.59 nm² by 25 Å, with a dipole correction. Its k-mesh is 2×2 shifted for structures and 3×3 shifted for energies, which are extrapolated from a Gaussian smearing of 0.2 eV. Each energy had a search for lower electronic states. rev-vdW-DF2's also tested for a magnet, and the other methods have spin only where it found one. In a bond or a structure the slab's atoms are marked (s) and the layer's (l), and z is from the slab's highest atom under the layer alone. Atoms count as bonded within 1.22 times the sum of their covalent radii plus 0.1 Å, and hollows of different stacking aren't told apart. Wavenumbers are with the slab held still, so by the reduced mass the stretch of a bond to one of its atoms is too low, by up to about half where that atom is much the lighter. The layer is held still too, so the stretch of a heavy atom's bond to one of its light atoms can be several times too low. The layer's copies are spectators, and whatever the equation names is added to them. Every structure has that same count, which stay whole on the slab but are arranged anew, and its energy is taken against the layer alone, as its own search arranged it, which needn't be the lowest way. What is added can squeeze the spectators into the rest of a small cell, which can cost more than on a wide face at this coverage. Only a metal atom that is added, bare or in a complex, may bond to spectators, and not if one of its ligands is their like. Any other bond to one counts as another species, and so as another step. Whether such a layer would form, or last at a process's temperature, isn't tested here. Each reactant and product is at its lowest found, in a cell of its own with the whole layer.", "the_layer_alone_in_rev-vdW-DF2": {"copies_by_their_bonds": {"C to 1 Ru (×5)": 2}}, "search": "The learned potential PET-MAD began 18 scans and 40 guesses with the bonds half made, tried tops in 112 further arrangements of the spectators, and refined the lowest. DFT tried 3 of its lowest paths, and a lower one may exist. Moves between sites, of the spectators too, are taken to be faster than the step.", "known_errors": ["Against 15 barriers of small molecules on Ru, Rh, Ir and NiAl, derived from measurements (three are those of functionals that match molecular beams, one of them RPBE), the mean absolute error was 0.41 eV (46% of the mean size) in rev-vdW-DF2, 0.50 (55%) in r²SCAN+rVV10, 0.35 (39%) in optB88-vdW and 0.16 (18%) in RPBE. On average rev-vdW-DF2 put the 7 from the gas 0.56 eV (77%) too low, the 5 splittings on the surface 0.29 eV (31%) too low and the 3 recombinations 0.28 eV (22%) too high. In rev-vdW-DF2, 29 differences between them of over 0.2 eV (0.87 on average) were 58% off, and 86% had the right sign. So rev-vdW-DF2 missed our pass mark (0.2 eV and 25%, with differences under 50% off and 85% right in sign). RPBE met it. Trends between faces are barely tested. No measured case had a halogen, a precursor or a large ligand, or was on Mo or a silicide.", "That check is of clean faces. Among spectators only two values were checked, water's binding among O on Ru and CO's barrier to burning among O on Rh (with 0.44 of a layer, against the measured 0.5), and the mean absolute error was 0.18 eV (20% of the mean size) in rev-vdW-DF2, 0.33 (37%) in r²SCAN+rVV10, 0.18 (21%) in optB88-vdW and 0.27 (30%) in RPBE. These are too few for a pass.", "A lower arrangement may exist. A fragment that is no step's reactant has seldom had such a start.", "Of 161 random states and tops on covered faces, a search twice as long from another seed found one lower by over 0.1 eV for 29 (18%), by 1.12 eV at most, and only a higher one for 25. It found one for 1 of the 2 that had none.", "In 14 random cases with no spin in the narrower cells, VASP's r²SCAN+rVV10 gave the saddles' heights over their two ends within 0.008 eV of this program's on average (1.0% of their mean size), and 0.04 eV at worst."], "outcome": "The top is a saddle that was converged on DFT's forces, with a negative curvature along its mode. DFT relaxations from its two sides gave the structures before and after it. Those could stop at 0.05 eV/Å, so either may be a shelf and no true minimum.", "top_above_the_reactants_eV": {"covered": {"rev-vdW-DF2": 1.34, "r²SCAN+rVV10": 1.4, "optB88-vdW": 1.36, "RPBE": 1.67, "range": "0.33 eV, 23% of their mean size (0.06 eV without RPBE)"}, "clean": {"rev-vdW-DF2": 1.21, "r²SCAN+rVV10": 1.24, "optB88-vdW": 1.27, "RPBE": 1.36}}, "top_above_the_free_molecule_eV": {"covered": {"rev-vdW-DF2": 0.35, "r²SCAN+rVV10": 0.3, "optB88-vdW": 0.39, "RPBE": 1.24, "range": "0.94 eV, 165% of their mean size (0.09 eV without RPBE)", "signs": "agree"}, "clean": {"rev-vdW-DF2": 0.03, "r²SCAN+rVV10": -0.06, "optB88-vdW": 0.1, "RPBE": 0.72}}, "top_above_the_products_eV": {"covered": {"rev-vdW-DF2": 1.51, "r²SCAN+rVV10": 1.61, "optB88-vdW": 1.49, "RPBE": 1.68, "range": "0.19 eV, 12% of their mean size (0.12 eV without RPBE)"}, "clean": {"rev-vdW-DF2": 1.39, "r²SCAN+rVV10": 1.48, "optB88-vdW": 1.39, "RPBE": 1.38}}, "reaction_energy_eV": {"covered": {"rev-vdW-DF2": -0.17, "r²SCAN+rVV10": -0.21, "optB88-vdW": -0.13, "RPBE": -0.02, "range": "0.19 eV, 143% of their mean size (0.08 eV without RPBE)", "signs": "too near zero to tell"}, "clean": {"rev-vdW-DF2": -0.18, "r²SCAN+rVV10": -0.24, "optB88-vdW": -0.12, "RPBE": -0.01}}, "rise_of_the_top_from_the_clean_face_eV": {"rev-vdW-DF2": 0.32, "r²SCAN+rVV10": 0.37, "optB88-vdW": 0.29, "RPBE": 0.52, "range": "0.23 eV, 61% of their mean size (0.08 eV without RPBE)", "signs": "agree"}, "rates": {"about": "By transition-state theory, at kT/h over the highest in free energy of the top and the two sides, with no tunnelling, diffusion or count of equivalent paths. Where two fragments meet, a constant is per site, and is to be multiplied by both coverages. The adsorbate's atoms vibrate harmonically on a rigid slab, with imaginary modes and those under 50 cm⁻¹ raised to that, which understates the entropy of what is loosely bound. They leave out the layer's own vibrations and the entropy of its arrangements.", "°C": [200, 300, 400], "forward": {"rev-vdW-DF2_zero_point_change_to_the_top_eV": -0.25, "rev-vdW-DF2_prefactor_over_the_top_at_300_°C_per_s": "4.1e+12", "log10_rate_constant_per_s": {"rev-vdW-DF2": [1.0, 3.1, 4.6], "r²SCAN+rVV10": [0.3, 2.5, 4.1], "optB88-vdW": [0.7, 2.8, 4.4], "RPBE": [-2.5, 0.2, 2.1], "range": [3.5, 2.9, 2.5], "range_without_RPBE": [0.7, 0.6, 0.5]}}, "backward": {"rev-vdW-DF2_zero_point_change_to_the_top_eV": -0.1, "rev-vdW-DF2_prefactor_over_the_top_at_300_°C_per_s": "3.8e+13", "log10_rate_constant_per_s": {"rev-vdW-DF2": [-1.6, 1.2, 3.1], "r²SCAN+rVV10": [-2.7, 0.2, 2.3], "optB88-vdW": [-1.4, 1.3, 3.2], "RPBE": [-3.4, -0.4, 1.8], "range": [2.0, 1.7, 1.4], "range_without_RPBE": [1.3, 1.1, 0.9]}}, "from_the_gas": {"about": "Of an ideal gas that is trapped at every collision, and then either leaves or takes this step, on 15 sites a nm². It assumes a free way to where the path begins, which may be a ready hole in the layer, so the real chance may be orders of magnitude lower.", "collisions_per_site_and_s_at_10_Pa": [20000.0, 18000.0, 16000.0], "log10_chance_per_collision_if_the_way_in_is_free": {"rev-vdW-DF2": [-5.0, -4.5, -4.1], "r²SCAN+rVV10": [-4.5, -4.1, -3.8], "optB88-vdW": [-5.5, -4.9, -4.5], "RPBE": [-14.5, -12.3, -10.8], "range": [10.0, 8.2, 7.0], "range_without_RPBE": [1.0, 0.8, 0.7]}}}, "in_rev-vdW-DF2": {"apart": {"NH3*": "N to 1 Ru", "H*": "H to 3 Ru", "NH2*": "N to 2 Ru"}, "along_the_path": {"before": {"eV_against_the_top_on_the_structures_mesh": -1.12, "parting_N1–H3_Å": 1.03, "bonded": "N to 1 Ru"}, "top": {"eV_against_the_top_on_the_structures_mesh": 0.0, "parting_N1–H3_Å": 1.56, "bonded": "N to 1 Ru; H to 2 Ru"}, "after": {"eV_against_the_top_on_the_structures_mesh": -1.45, "parting_N1–H3_Å": 4.38, "bonded": "N to 2 Ru; H to 3 Ru"}}, "at_the_top": {"bonds_to_the_slab_Å": {"N1–Ru(s)": [2.06], "H3–Ru(s)": [1.91, 1.96]}, "own_bonds_Å": {"N1–H2": 1.02, "N1–H4": 1.02}, "bader_charge_e": -0.29, "bader_charges_e": {"N1": -1.01, "H2": 0.36, "H3": 0.01, "H4": 0.36}, "work_function_eV": {"the_layer_alone": 3.92, "with_it": 3.66}, "wavenumbers_cm-1": "1140i 106 138 427 442 517 628 761 885 1443 3340 3463", "to_the_nearest_spectators_Å": ["H3–H(l) 3.32", "N1–H(l) 3.95"], "structure_Å": "N1 0.00 0.00 1.96; H2 0.47 0.73 2.51; H3 -1.22 0.67 1.27; H4 -0.41 -0.72 2.56; Ru(s) 0.54 -0.38 0.01; Ru(s) -0.87 2.00 -0.06; Ru(s) -2.22 -0.37 -0.05; H(l) -3.73 2.46 2.51; H(l) 3.84 -0.80 2.36"}}, "notes": ["Some of the clean face's values are from a cell of another width."], "run_times": ["a search for a fragment's layers with the learned potential PET-MAD (208 atoms): 3,954 s on 16 vCPUs (AMD EPYC).", "anneals by molecular dynamics, and relaxations with a learned potential, and not DFT (136 atoms): 114 s on one shared H100.", "relaxations with a learned potential, and not DFT (136 atoms): 2 s on one shared H100.", "rev-vdW-DF2 relaxation of a slab in our DFT code, 4 runs (136 atoms): 252 to 344 s each on 16 vCPUs (AMD EPYC).", "rev-vdW-DF2 single point on a slab in our DFT code, with a search for lower electronic states, 3 runs (136 to 140 atoms): 80 to 2,913 s each on 16 vCPUs (AMD EPYC, Intel Xeon).", "a search for a fragment's poses with the learned potential PET-MAD (104 atoms): 155 s on 16 vCPUs (Intel Xeon).", "a search for a step's saddles with the learned potential PET-MAD, 2 runs (104 to 140 atoms): 928 to 1,789 s each on 16 vCPUs (AMD EPYC, Intel Xeon).", "a search for a fragment's poses among spectators with the learned potential PET-MAD (140 atoms): 627 s on 16 vCPUs (Intel Xeon).", "rev-vdW-DF2 search for a saddle and its ends in our DFT code, with the learned potential PET-MAD choosing the steps (140 atoms): 3,615 s on 16 vCPUs (Intel Xeon).", "r²SCAN+rVV10 single point on a slab in our DFT code, with a search for lower electronic states, 2 runs (136 to 140 atoms): 437 to 872 s each on 16 vCPUs (AMD EPYC).", "optB88-vdW single point on a slab in our DFT code, with a search for lower electronic states, 2 runs (136 to 140 atoms): 120 to 182 s each on 16 vCPUs (AMD EPYC, Intel Xeon).", "RPBE single point on a slab in our DFT code, with a search for lower electronic states, 2 runs (136 to 140 atoms): 109 to 152 s each on 16 vCPUs (AMD EPYC, Intel Xeon).", "rev-vdW-DF2 force constants of an adsorbate by finite differences in our DFT code (140 atoms): 873 s on 16 vCPUs (AMD EPYC)."]}